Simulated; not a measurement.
{"step": "Rh(CH2CHCH2)* → Rh* + CH2CHCH2*", "face": "RhAl(110)", "about": "Part of a network of reactions for the thermal atomic layer deposition of RhAl on itself. The slab was cut from the crystal at rev-vdW-DF2's lattice (a = 2.990 Å), and is 6.4 Å thick, with its lowest 50% of atoms held and Al and Rh outermost. In rev-vdW-DF2 it had the lowest surface energy of 8 endings of 5 low-index faces that aren't polar, each in its smallest cell, at chemical potentials midway between those of the film's equilibria with its two neighbouring solids. In rev-vdW-DF2's tests of this slab with Cl, CO and an adatom, a finer k-mesh than the energies' moved an energy of adsorption by up to 0.04 eV (2.3%), a wider cell (where the site was the same) by 0.009 eV (0.5%), and more held layers by 0.06 eV (3.7%), where the percentages are of those energies' mean size.", "method": "Plane-wave PAW DFT in our DFT code. rev-vdW-DF2 made the structures and vibrations, from starts that learned potentials proposed, and r²SCAN+rVV10, optB88-vdW and RPBE are single points on those structures. optB88-vdW is close kin to rev-vdW-DF2, so their agreement shows little, and RPBE has no dispersion, so it binds large fragments too weakly. A star marks what is adsorbed. Each fragment is alone in its cell on a clean face, where a film that grows is crowded and rough. Energies are electronic, with no zero-point energy unless they say so. The slab is Al32Rh32, with its lowest 32 atoms held, in a cell of 1.01 nm² by 25 Å, with a dipole correction. Its k-mesh is 2×2 shifted for structures and 3×3 for energies, which are extrapolated from a Gaussian smearing of 0.2 eV. Each energy had a search for lower electronic states. rev-vdW-DF2's also tested for a magnet, and the other methods have spin only where it found one. Wavenumbers are with the slab held still, so by the reduced mass the stretch of a bond to one of its atoms is too low, by up to about half where that atom is much the lighter. Reactants and products are each at their lowest found, and apart, from runs that aren't among those timed here. Atoms count as bonded within 1.22 times the sum of their covalent radii plus 0.1 Å, and hollows of different stacking aren't told apart.", "search": "The learned potential PET-MAD began 32 scans, and refined the lowest, which it also tried at 24 other places. Another learned potential climbed from 32 copies of the lowest tops. DFT tried 2 of the lowest paths, and a lower one may exist. Moves between sites and conformers are taken to be faster than the step. One calculator jumped between all these structures, which is the likely cause of any warning on its trajectory's energy.", "known_errors": ["Against 15 barriers of small molecules on Ru, Rh, Ir and NiAl, derived from measurements (three are those of functionals that match molecular beams, one of them RPBE), the mean absolute error was 0.41 eV (46% of the mean size) in rev-vdW-DF2, 0.50 (55%) in r²SCAN+rVV10, 0.35 (39%) in optB88-vdW and 0.16 (18%) in RPBE. On average rev-vdW-DF2 put the 7 from the gas 0.56 eV (77%) too low, the 5 splittings on the surface 0.29 eV (31%) too low and the 3 recombinations 0.28 eV (22%) too high. In rev-vdW-DF2, 29 differences between them of over 0.2 eV (0.87 on average) were 58% off, and 86% had the right sign. So rev-vdW-DF2 missed our pass mark (0.2 eV and 25%, with differences under 50% off and 85% right in sign). RPBE met it. Trends between faces are barely tested. No measured case had a halogen, a precursor or a large ligand, or was on Mo or a silicide.", "In all 26 whole reactions that were checked against tabulated enthalpies (of metal halides, carbonyls and RuO₄), all four methods put the way from the gaseous precursor to the film too far uphill, by a mean 1.6 to 1.9 eV a molecule (47% to 57% of the mean size). Their spread doesn't show this error, and how it's shared among the steps is unknown.", "A random 162 steps were searched again on PET-MAD alone, about three times as hard and from another seed. In rev-vdW-DF2 its top was over 0.1 eV lower (about 14% of a typical barrier) in 24, and that much higher in 11. Only 10 of the lower ones were converged saddles that lead to the products, and those were at most 0.5 eV lower.", "As a test of the program alone, VASP made r²SCAN+rVV10 single points on the same structures for 1099 steps of smaller fragments without spin. Its barriers differed from our DFT code's by a mean 0.004 eV (0.6% of their mean size), and by at most 0.03."], "outcome": "The top is a saddle that was converged on DFT's forces, with a negative curvature along its mode. DFT relaxations from its two sides gave the structures before and after it. Those could stop at 0.05 eV/Å, so either may be a shelf and no true minimum. It's the highest point of a path of several stages, not all of which DFT followed.", "top_above_the_reactants_eV": {"rev-vdW-DF2": 1.02, "r²SCAN+rVV10": 1.06, "optB88-vdW": 1.02, "RPBE": 1.31, "range": "0.29 eV, 26% of their mean size (0.04 eV without RPBE)"}, "reaction_energy_eV": {"rev-vdW-DF2": 0.28, "r²SCAN+rVV10": 0.32, "optB88-vdW": 0.31, "RPBE": 0.49, "range": "0.21 eV, 60% of their mean size (0.04 eV without RPBE)", "signs": "agree"}, "rates": {"about": "By transition-state theory, at kT/h over the highest in free energy of the top and the two sides, with no tunnelling, diffusion or count of equivalent paths. Where two fragments meet, a constant is per site, and is to be multiplied by both coverages. The adsorbate's atoms vibrate harmonically on a rigid slab, with imaginary modes and those under 50 cm⁻¹ raised to that, which understates the entropy of what is loosely bound.", "°C": [200, 300, 400], "forward": {"rev-vdW-DF2_zero_point_change_to_the_top_eV": -0.08, "rev-vdW-DF2_prefactor_over_the_top_at_300_°C_per_s": "4.6e+12", "log10_rate_constant_per_s": {"rev-vdW-DF2": [2.6, 4.4, 5.7], "r²SCAN+rVV10": [2.2, 4.1, 5.4], "optB88-vdW": [2.6, 4.4, 5.7], "RPBE": [-0.5, 1.9, 3.5], "range": [3.1, 2.5, 2.2], "range_without_RPBE": [0.4, 0.3, 0.3]}}, "backward": {"rev-vdW-DF2_zero_point_change_to_the_top_eV": -0.07, "rev-vdW-DF2_prefactor_over_the_top_at_300_°C_per_s": "6.7e+12", "log10_rate_constant_per_s": {"rev-vdW-DF2": [5.6, 6.9, 7.9], "r²SCAN+rVV10": [5.7, 7.0, 7.9], "optB88-vdW": [5.9, 7.2, 8.1], "RPBE": [4.7, 6.2, 7.2], "range": [1.2, 1.0, 0.9], "range_without_RPBE": [0.3, 0.3, 0.2]}}}, "in_rev-vdW-DF2": {"apart": {"Rh(CH2CHCH2)*": "Rh to 2 Al and 1 Rh", "Rh*": "Rh to 2 Al and 2 Rh", "CH2CHCH2*": "C to 1 Rh (×3)"}, "along_the_path": {"before": {"eV_against_the_top_on_the_structures_mesh": -0.25, "parting_Rh1–C5_Å": 2.15, "bonded": "Rh to 2 Al and 2 Rh; C to 1 Rh (×2); C to 1 Al"}, "top": {"eV_against_the_top_on_the_structures_mesh": 0.0, "parting_Rh1–C5_Å": 3.11, "bonded": "Rh to 2 Al and 2 Rh; C to 1 Al and 1 Rh; C to 1 Rh"}, "after": {"eV_against_the_top_on_the_structures_mesh": -0.18, "parting_Rh1–C5_Å": 3.5, "bonded": "Rh to 2 Al and 2 Rh; C to 1 Al; C to 1 Rh (×2)"}}, "at_the_top": {"bonds_to_the_slab_Å": {"Rh1–Al(s)": [2.31, 2.33], "Rh1–Rh(s)": [2.75, 2.76], "C2–Rh(s)": [2.5], "C2–Al(s)": [2.55], "C7–Rh(s)": [2.36]}, "own_bonds_Å": {"C2–H3": 1.1, "C2–H4": 1.1, "C2–C5": 1.42, "C5–H6": 1.11, "C5–C7": 1.41, "C7–H8": 1.1, "C7–H9": 1.09}, "bader_charge_e": -1.35, "bader_charges_e": {"Rh1": -1.02, "C2": -0.27, "H3": 0.03, "H4": 0.05, "C5": -0.08, "H6": 0.01, "C7": -0.14, "H8": 0.03, "H9": 0.04}, "work_function_eV": {"clean": 5.05, "with_it": 4.41}, "d_band_centre_of_the_bonded_atoms_when_clean_eV": -1.61, "largest_move_of_a_slab_atom_Å": 0.18, "wavenumbers_cm-1": "52i 75 82 116 134 171 185 242 327 432 610 670 773 858 887 943 963 1176 1197 1338 1419 1458 2806 2971 2983 3053 3081", "structure_Å": "Rh1 0.00 0.00 1.57; C2 1.32 3.58 2.06; H3 1.94 4.46 2.23; H4 0.30 3.70 2.43; C5 1.94 2.32 2.30; H6 1.26 1.48 2.56; C7 3.31 1.98 2.17; H8 4.04 2.79 2.28; H9 3.62 1.03 2.60; Al(s) 0.91 1.28 -0.15; Al(s) -0.94 -1.35 -0.05; Rh(s) -1.73 1.25 -0.15; Rh(s) 1.76 -1.23 -0.15; Al(s) 2.61 3.72 -0.14; Rh(s) 0.06 3.75 -0.09; Rh(s) 3.52 1.29 -0.07"}}, "run_times": ["a search for a fragment's poses with the learned potential PET-MAD (73 atoms): 451 s on 16 vCPUs (AMD EPYC).", "a search for a step's saddles with the learned potential PET-MAD (73 atoms): 1,276 s on 16 vCPUs (AMD EPYC).", "rev-vdW-DF2 search for a saddle and its ends in our DFT code, with the learned potential PET-MAD choosing the steps, 2 runs (73 atoms): 337 to 502 s each on 16 vCPUs (AMD EPYC).", "rev-vdW-DF2 relaxation of a slab in our DFT code (64 atoms): 21 s on 16 vCPUs (AMD EPYC).", "rev-vdW-DF2 single point on a slab in our DFT code, with a search for lower electronic states, 3 runs (64 to 73 atoms): 12 to 220 s each on 16 vCPUs (AMD EPYC).", "r²SCAN+rVV10 single point on a slab in our DFT code, with a search for lower electronic states, 2 runs (64 to 73 atoms): 72 to 223 s each on 16 vCPUs (AMD EPYC, Intel Xeon).", "optB88-vdW single point on a slab in our DFT code, with a search for lower electronic states, 2 runs (64 to 73 atoms): 21 to 49 s each on 16 vCPUs (AMD EPYC).", "RPBE single point on a slab in our DFT code, with a search for lower electronic states, 2 runs (64 to 73 atoms): 18 to 29 s each on 16 vCPUs (AMD EPYC).", "searches for saddles and their ends with a learned potential, and not DFT (73 atoms): 23 s on one shared H100.", "rev-vdW-DF2 force constants of an adsorbate by finite differences in our DFT code, 2 runs (73 atoms): 212 to 373 s each on 16 vCPUs (AMD EPYC)."]}